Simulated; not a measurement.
{"formula": "TaNb6W5", "space_group": "Immm", "property": "electric field gradients and quadrupole couplings", "method": {"name": "r²SCAN", "program": "our DFT code", "known_error": "In our tests on 74 crystals, 83 quadrupole couplings of various elements lay typically 10% from the measured ones, and within 25% four times in five, though small ones can be far off."}, "notes": ["The gradients are for atoms at rest. Vzz is the tensor's principal value of largest size. A coupling is the size of eQVzz/h, for the isotope's tabulated quadrupole moment Q (Stone, IAEA, INDC(NDS)-0833, 2021). A site's number counts its element's sites in the structure's order.", "Spin–orbit coupling is left out, which can move the gradients at and beside Ta and W. In our tests it moved some heavy elements' by next to nothing, and Bi's in Bi₂Se₃ by over half.", "We haven't compared a gradient at W1 with measurement, so the known error doesn't cover it."], "values": {"sites": {"Ta": {"Vzz_1e21_V_per_m2": 2.71, "asymmetry": 0.53, "isotope": "181Ta", "quadrupole_coupling_size_MHz": 208, "highest_NQR_line_MHz": 43.2}, "Nb1": {"Vzz_1e21_V_per_m2": 1.96, "asymmetry": 0.42, "Vzz_axis": "along a", "isotope": "93Nb", "quadrupole_coupling_size_MHz": 15.2, "highest_NQR_line_MHz": 2.49}, "Nb2": {"Vzz_1e21_V_per_m2": 1.47, "asymmetry": 0.34, "Vzz_axis": "along its bonds to Ta and W", "isotope": "93Nb", "quadrupole_coupling_size_MHz": 11.3, "highest_NQR_line_MHz": 1.87}, "W1": {"Vzz_1e21_V_per_m2": 1.71, "asymmetry": 0.74}, "W2": {"Vzz_1e21_V_per_m2": null}, "W3": {"Vzz_1e21_V_per_m2": null}}}, "structure": {"cell": {"a": 4.579, "b": 6.484, "c": 13.736}, "sites": [["Ta", "2a", 0, 0, 0], ["Nb", "4h", 0, 0.2459, 0.5], ["Nb", "8l", 0, 0.2521, 0.1684], ["W", "2d", 0.5, 0, 0.5], ["W", "4i", 0, 0, 0.333], ["W", "4j", 0.5, 0, 0.1655]], "relaxed_in": "r²SCAN", "starting_structure": "a calculated one from the Alexandria database"}, "ground_state": {"method": "r²SCAN", "program": "our DFT code", "energy_above_hull_meV_per_atom": 35, "magnetic_order": "none"}, "repeats": [{"of": "a calculation of field gradients", "report": ["Where the record gives no value, any figure that this repeat has for it isn't a value either.", "Electric field gradients at Nb, by VASP in r²SCAN, for the crystal at rest. Vzz is the tensor's principal value of largest size, in 10²¹ V/m², and η its asymmetry. C_Q is the size of eQVzz/h, for ⁹³Nb, which has spin 9/2 and Q = −320 mb. Every atom is held where it was in our DFT code's calculation of the field gradients.", "Nb1: Vzz = +2.08 along a and η = 0.44, so ⁹³Nb has C_Q = 16.1 MHz and its highest NQR line at 2.64 MHz.", "Nb2: Vzz = +1.56 along its bonds to Ta and W and η = 0.34, so ⁹³Nb has C_Q = 12.0 MHz and its highest NQR line at 1.99 MHz.", "Of these sites Nb1 counts, since its gradient is the largest.", "Vzz at other sites: Ta +3.01, W1 +1.39, W2 +0.95, W3 +1.41. Vzz at W is unsure, since it changes much with the k-points.", "Spin–orbit coupling is left out, which can move the gradients at and beside Ta and W.", "In our tests in r²SCAN, gradients of over 10²¹ V/m² differed between the two codes by 2.5% in the median, and by 14% or more at one site in ten.", "The number of sites follows from the structure, which the repeat holds, so it isn't checked."]}], "notes_on_the_results": {"notes": ["In 10²¹ V/m², Vzz comes out as +0.83 (asymmetry 0.75) at W2 and +1.46 (asymmetry 0.55) at W3. That isn't given as a value, since it changes much with the k-points.", "By Löwdin's projections, Nb1's d orbitals hold 4.40 electrons, and dxy + dx²−y² − (dxz + dyz)/2 − dz² is −0.03, with z along the axis of Vzz; Nb2's d orbitals hold 4.37 electrons, and dxy + dx²−y² − (dxz + dyz)/2 − dz² is −0.02, with z along the axis of Vzz. These counts move charge from anions to cations, so they compare only between sites with like neighbours, and to about 0.03 electron. A positive imbalance makes Vzz more positive, but uneven p orbitals, which aren't counted, often outweigh it.", "At Ta and W1, a coarser mesh of k-points may change the gradient by up to a quarter, or by 0.04 × 10²¹ V/m² where it is small."]}, "run_times": {"this_property": ["Our DFT code, r²SCAN single point with electric field gradients, 2 runs (12 atoms): 9 s (480 k-points) and 17 s (960 k-points) on 16 vCPUs (AMD EPYC).", "Our DFT code, r²SCAN single point (12 atoms, 480 k-points): 25 s on 16 vCPUs (Intel Xeon).", "Together these used 14 vCPU-minutes."]}}